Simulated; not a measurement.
{"formula": "Y4Sc5", "space_group": "Fmmm", "property": "altermagnetism and spin splitting", "method": {"name": "r²SCAN", "program": "dft", "known_error": "Its classing of a given order agreed with a second analysis for all 137 antiferromagnets in our tests, so it is as sure as the calculated order and structure."}, "notes": ["The remaining notes are on the crystal's structure and ground state.", "r²SCAN can give a metal moments that are too large, or that the real one lacks, and can choose the wrong order."], "caution": "The crystal's structure or ground state is in some doubt; see the notes after the results.", "structure": {"cell": {"a": 4.996, "b": 13.997, "c": 14.858}, "sites": [["Y", "16m", 0, 0.1582, 0.162], ["Sc", "4a", 0, 0, 0], ["Sc", "8h", 0, 0.3439, 0], ["Sc", "8i", 0, 0, 0.3371]], "relaxed_in": "r²SCAN", "starting_structure": "a calculated one from the Alexandria database"}, "values": {"is_altermagnet": false, "largest_spin_moment_within_a_sphere_μB": 0.44}, "ground_state": {"method": "r²SCAN", "program": "dft", "energy_above_hull_meV_per_atom": 101, "magnetic_order": "antiferromagnetic", "kind_of_order_is_decided_in_this_method": false}, "notes_on_the_results": {"notes": ["In the calculated order, spins are parallel out to 3.47 Å, and opposed in all of the Sc2–Y pairs at 3.54 Å and in all of the Y–Y pairs at 3.58 Å. An element's sites are numbered as they come in the structure. The real crystal's pattern can be another.", "It isn't an altermagnet, since an inversion takes one spin's atoms to the other's, which makes the two spins' bands the same at every k-point. None of the orders that were searched is one.", "The remaining notes are on the crystal's structure and ground state.", "The crystal's relaxation began in space group I4/mmm with 9 atoms in the primitive cell, and didn't keep that symmetry.", "The magnetic order is undecided, since the lowest states are too close to rank with confidence.", "Against the structure on which the magnetic orders were first compared, the lowest one's relaxation strains the crystal by up to 3.6% and shifts atoms by up to 0.08 Å."]}}